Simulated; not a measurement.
{"formula": "Li6ZnI8", "space_group": "Fm-3m", "property": "relaxed structure and formation energy", "method": {"name": "r²SCAN+rVV10", "program": "our DFT code"}, "notes": ["A learned potential took the relaxation's first steps, and DFT finished it. No distortion of lower symmetry was looked for, except any that an order of spins or orbitals brings, so the crystal may be unstable against one.", "The values with spin–orbit coupling rest on a further run, with no atom moved. All the others leave it out. In our tests on six compounds, our DFT code and VASP differed by 0.01 eV per atom on average in the coupling's effect on the formation energy.", "The hull is built from a list of measured and predicted phases of these elements, in the same method. Most of those were relaxed by a learned potential and then loosely by DFT, which in a few left the potential's cell as it was.", "A label such as I1 counts that element's sites, in the structure's order.", "The formation energy is relative to bcc Li, hcp Zn and solid I₂.", "Our list of phases has no other structure of this formula, so none was compared.", "The gap of a halide in r²SCAN+rVV10 is typically 25 to 35% too narrow, by our tests.", "With spin–orbit coupling a gap in r²SCAN+rVV10 is usually too narrow, so it needn't be nearer the real one than the gap without."], "structure": {"cell": {"a": 11.858}, "sites": [["Li", "24d", 0, 0.25, 0.25], ["Zn", "4a", 0, 0, 0], ["I", "8c", 0.25, 0.25, 0.25], ["I", "24e", 0.2418, 0, 0]], "relaxed_in": "r²SCAN+rVV10", "before_relaxation": {"source": "a calculated one from the Open Quantum Materials Database", "space_group": "Fm-3m", "cell": {"a": 11.858}, "sites": [["Li", "24d", 0, 0.25, 0.25], ["Zn", "4a", 0, 0, 0], ["I", "8c", 0.25, 0.25, 0.25], ["I", "24e", 0.2429, 0, 0]]}}, "values": {"formation_energy_eV_per_atom": -1.203, "energy_above_hull_meV_per_atom": 24, "cohesive_energy_eV_per_atom": 2.74, "band_gap_eV": 2.49, "gap_is_direct": false, "least_direct_gap_eV": 2.54, "density_g_per_cm3": 4.47, "volume_Å3_per_atom": 27.79, "magnetic_order": "none", "formation_energy_with_spin_orbit_eV_per_atom": -1.188, "band_gap_with_spin_orbit_eV": 2.21, "least_direct_gap_with_spin_orbit_eV": 2.21, "dimensions_of_bonding": 3, "is_polar": false, "nearest_neighbours_Å": {"Zn–I": 2.87, "Li–I": 2.96}, "neighbours": {"Li": "6 I (2 at 2.96 and 4 at 2.97 Å) [LiI₆ octahedron, angles 86 to 94°]", "Zn": "6 I at 2.87 Å [ZnI₆ octahedron]", "I1": "6 Li at 2.96 Å", "I2": "1 Zn at 2.87 Å and 4 Li at 2.97 Å"}, "lowest_mixture_of_other_formulas": [{"formula": "LiI", "space_group": "Fm-3m", "share_of_atoms": 0.8, "formation_energy_eV_per_atom": -1.365, "structure_is_from": "the Materials Project"}, {"formula": "ZnI2", "space_group": "I4_1/acd", "share_of_atoms": 0.2, "formation_energy_eV_per_atom": -0.673, "structure_is_from": "the Materials Project"}], "energy_above_that_mixture_meV_per_atom": 24}, "notes_on_the_results": {"notes": ["Through its 6 I, Li shares edges with 8 Li and 2 Zn, and corners with 6 Li (Li–I–Li 176 to 180°). Through its 6 I, Zn shares edges with 12 Li.", "No moments survive from a start with parallel spins.", "The band gap is indirect, from a point near k = (0.4, 0.4, 0) to Γ. At their nearest, the two edges' k-points lie 0.30 Å⁻¹ apart. The least direct gap lies at Γ. Here k is in the reciprocal axes of the conventional cell."], "on_the_method": {"known_error": "On compounds with a large volume per atom in our tests, it missed measured formation enthalpies by 0.06 eV per atom and volumes by 1.7% on average. Its competing phases and elements may have used any of our builds. Put on one zero, their energies agreed within 0.13 meV per atom in nine of ten, but about one magnetic run in fifty ended in another state."}}, "run_times": {"relaxation_and_ground_state": ["The learned potential PET-MAD, first guess at the structure, which DFT may not use (15 atoms): 12 s on 4 vCPUs (AMD EPYC).", "Our DFT code, r²SCAN+rVV10 single point, 3 runs (15 atoms): from 6 s (16 k-points) to 20 s (3×3×3 k-mesh, spin-polarised) on 4 vCPUs (Intel Xeon), summing to 36 s.", "Our DFT code, r²SCAN+rVV10 relaxation (15 atoms, 3×3×3 k-mesh, 5 steps): 22 s on 4 vCPUs (Intel Xeon).", "Our DFT code, r²SCAN+rVV10 single point with band energies, 2 runs (15 atoms, 3×3×3 k-mesh): 19 s (bands at 9 k-points) and 27 s (bands at 22 k-points) on 4 vCPUs (Intel Xeon).", "Our DFT code, r²SCAN+rVV10+SOC single point with band energies, 2 runs (15 atoms, 16 k-points): 9 s (bands at 10 k-points) and 13 s (with a search for the band edges over many further k-points) on 16 vCPUs (Intel Xeon).", "Together these used 14 vCPU-minutes."]}}